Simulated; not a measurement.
{"formula": "Pb2IBrF2", "space_group": "P4mm", "property": "Bader charges", "method": {"name": "r²SCAN+rVV10, with Bader's analysis of the density", "program": "our DFT code", "known_error": "In our tests on over 100 crystals, our DFT code's and VASP's mean charges of an element differed by 0.01 e in the median, and by about 0.3 e at most, in perchlorates, where our DFT code's match a calculation with all the electrons."}, "notes": ["Sites are numbered by element in the order of the structure's list, and are given only where an element's atoms differ by 0.05 e or more.", "A Bader charge is not an oxidation state: in a salt it's usually smaller, and in an alloy it also counts how the atoms share the space.", "Our own script averages the atoms' charges, and gives any maximum of the density on a bond between two like atoms of a non-metal or metalloid to those atoms.", "The values leave out spin–orbit coupling.", "The remaining notes are on the crystal's structure and ground state.", "Without spin–orbit coupling, the gap in r²SCAN+rVV10 of a halide of Tl or Pb is typically about 10% too narrow.", "With spin–orbit coupling a gap in r²SCAN+rVV10 is usually too narrow, so it needn't be nearer the real one than the gap without."], "caution": "The crystal's structure or ground state is in some doubt; see the notes after the results.", "values": {"mean_charges_e": {"Pb": 1.41, "I": -0.55, "Br": -0.65, "F": -0.81}, "charges_of_unlike_sites_e": {"Pb1": 1.43, "Pb2": 1.38}, "mean_basin_volumes_Å3": {"Pb": 21.8, "I": 40.9, "Br": 32.9, "F": 13.1}}, "structure": {"cell": {"a": 4.193, "c": 8.175}, "sites": [["Pb", "1a", 0, 0, 0], ["Pb", "1b", 0.5, 0.5, 0.3519], ["I", "1a", 0, 0, 0.5451], ["Br", "1b", 0.5, 0.5, 0.8608], ["F", "2c", 0.5, 0, 0.1809]], "relaxed_in": "r²SCAN+rVV10", "starting_structure": "a calculated one, made by putting other elements into a structure from the Materials Project or the Crystallography Open Database and relaxing it with the learned potential PET-OMat"}, "ground_state": {"method": "r²SCAN+rVV10", "program": "our DFT code", "energy_above_hull_meV_per_atom": 5, "magnetic_order": "none"}, "notes_on_the_results": {"notes": ["The remaining notes are on the crystal's structure and ground state.", "The crystal's strongest bonds, judged by their lengths, formed layers before its relaxation, and now form a three-dimensional network."]}, "run_times": {"this_property": ["Our DFT code, r²SCAN+rVV10 single point with Bader charges (6 atoms, 294 k-points): 21 s on 4 vCPUs (Intel Xeon)."]}}